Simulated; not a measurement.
{"formula": "Sr2CeTa2N6", "space_group": "I4/mmm", "property": "refractive index and optical absorption", "method": {"name": "r²SCAN by independent particles, moved to HSE06's gap, without excitons, local fields, phonons or spin–orbit coupling", "program": "dft", "known_error": "In our tests on 54 crystals with direct gaps over 1.2 eV, it missed the refractive index measured below the gap by 3% on average, while Abbe numbers were about a quarter too high, and absorption near the edge was often only half the measured."}, "notes": ["r²SCAN misplaces the f levels of Ce, so the transitions from or to them are unreliable.", "The onsets share the error of HSE06's gap. In our three tests on gaps that end in an empty f level, HSE06 without spin–orbit coupling lay 0 to 1.1 eV above the measured optical gap.", "Coordinates of k are in the reciprocal axes of the conventional cell.", "The remaining notes are on the crystal's structure and ground state.", "The gap in r²SCAN is typically 20 to 30% too narrow, by our tests."], "values": {"refractive_index_at_long_wavelengths": 2.86, "electronic_permittivity": 8.17, "refractive_index_at_589_nm": 3.59, "refractive_index_at_589_nm_by_polarisation": {"across c": 3.79, "along c": 3.18}, "birefringence_at_long_wavelengths": 0.137, "birefringence_at_589_nm": 0.616, "abbe_number": null, "onset_of_direct_absorption_at_1_per_μm_eV": 1.87, "onset_above_band_gap_eV": 0.28, "onset_of_direct_absorption_at_10_per_μm_eV": 2.1, "direct_absorption_at_589_nm_per_μm": 10, "efficiency_of_an_ideal_solar_cell_0.5_μm_thick_by_direct_absorption_percent": 20.9}, "structure": {"cell": {"a": 3.981, "c": 20.696}, "sites": [["Sr", "4e", 0, 0, 0.1866], ["Ce", "2a", 0, 0, 0], ["Ta", "4e", 0, 0, 0.4022], ["N", "4e", 0, 0, 0.3115], ["N", "8g", 0, 0.5, 0.0718]], "relaxed_in": "r²SCAN", "starting_structure": "a calculated one, made by putting other elements into a structure from the Materials Project or the Crystallography Open Database and relaxing it with the learned potential PET-OMat"}, "ground_state": {"method": "r²SCAN", "program": "dft", "energy_above_hull_meV_per_atom": 0, "magnetic_order": "none"}, "notes_on_the_results": {"notes": ["Every transition is moved up by 0.52 eV, which makes the least direct gap 1.86 eV, as in HSE06. The band gap in HSE06 is 1.59 eV, and without phonons nothing is absorbed between the two.", "The transition across r²SCAN's least direct gap, at a point near k = (0.37, 0.37, 0), is weak: its Kane energy 2|p|²/m is 0.04 eV, as a mean over polarisations (0.06 across c and 0.00 along c). The first transition at that point whose mean Kane energy is 1 eV or more lies 2.08 eV higher.", "Some polarisation reaches 1 per μm at 1.86 eV, and at 2.09 eV all of them do, a spread of 0.23 eV. By axis, it is first reached at 1.86 eV across c and 2.09 eV along c.", "Up to 9 eV, the mean ε₂, smoothed by 0.1 eV, has peaks of 8.3 at 2.6 eV, 6.7 at 4.1 eV, 6.7 at 5.2 eV and 7.4 at 6.6 eV.", "Light of 589 nm lies above the direct gap, so the index there is the real part of a complex one, which we haven't tested and which can change fast with the wavelength. The mean index doesn't rise from 656 nm to 486, where it is 3.55 and 3.45, so it has no Abbe number.", "Sunlight (AM1.5G) offers 25.9 mA/cm² above the band gap of 1.59 eV, of which a film 500 nm thick on a mirror, with no reflection at its front, absorbs 17.7 by direct transitions. With only the radiative loss of a perfect absorber with that gap, a film's efficiency would be 20.9%."]}, "run_times": {"this_property": ["HSE06 single point with band energies (11 atoms, 147 k-points, bands at 6 k-points): 3.3 min on 16 vCPUs (Intel Xeon).", "r²SCAN single point with independent-particle optics (11 atoms, 100 k-points, 50-point k-mesh for the optics, 111 bands, k·p interpolation between the k-points): 58 s on 4 vCPUs (Intel Xeon).", "r²SCAN single point with independent-particle optics (11 atoms, 100 k-points, 1 k-point for the optics, 47 empty bands): 22 s on 4 vCPUs (Intel Xeon).", "Together these used 58 vCPU-minutes."]}}